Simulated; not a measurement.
{"formula": "Mn6Ga2N", "space_group": "P4/mmm", "property": "Bader charges", "method": {"name": "r²SCAN, with Bader's analysis of the density", "program": "our DFT code", "known_error": "In our tests on over 100 crystals, our DFT code's and VASP's mean charges of an element differed by 0.01 e in the median, and by about 0.3 e at most, in perchlorates, where our DFT code's match a calculation with all the electrons."}, "notes": ["Sites are numbered by element in the order of the structure's list, and are given only where an element's atoms differ by 0.05 e or more.", "A Bader charge is not an oxidation state: in a salt it's usually smaller, and in an alloy it also counts how the atoms share the space.", "Our own script averages the atoms' charges, and gives any maximum of the density on a bond between two like atoms of a non-metal or metalloid to those atoms.", "Electrons between the atoms, as in an electride, count as an atom's unless the density has a maximum there.", "The remaining notes are on the crystal's structure and ground state.", "r²SCAN can give a metal moments that are too large, or that the real one lacks, and can choose the wrong order.", "r²SCAN's large moments on Mn made several metals' volumes over 5% too large in our tests."], "values": {"mean_charges_e": {"Mn": 0.49, "Ga": -0.64, "N": -1.68}, "charges_of_unlike_sites_e": {"Mn1": 0.3, "Mn2": 0.78, "Mn3": 0.4}, "mean_basin_volumes_Å3": {"Mn": 12.7, "Ga": 18.2, "N": 9.9}}, "structure": {"cell": {"a": 3.992, "c": 7.694}, "sites": [["Mn", "2e", 0, 0.5, 0.5], ["Mn", "2f", 0, 0.5, 0], ["Mn", "2g", 0, 0, 0.2588], ["Ga", "2h", 0.5, 0.5, 0.2608], ["N", "1a", 0, 0, 0]], "relaxed_in": "r²SCAN", "starting_structure": "a calculated one, made by putting other elements into a structure from the Materials Project or the Crystallography Open Database and relaxing it with the learned potential PET-OMat"}, "ground_state": {"method": "r²SCAN", "program": "our DFT code", "energy_above_hull_meV_per_atom": 17, "magnetic_order": "ferrimagnetic"}, "run_times": {"this_property": ["Our DFT code, r²SCAN single point with Bader charges, with its SCF unconverged (9 atoms, 784 k-points, spin-polarised): 4.9 min on 4 vCPUs (AMD EPYC).", "Our DFT code, r²SCAN single point with Bader charges (9 atoms, 784 k-points, spin-polarised): 1.7 min on 16 vCPUs (AMD EPYC).", "Together these used 47 vCPU-minutes."]}}